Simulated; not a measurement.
{"formula": "Zr2Ni2In", "space_group": "P4_2/mnm", "property": "plasma frequency and Fermi velocity", "method": {"name": "r²SCAN", "program": "The DFT code and BoltzTraP2 26.3.1", "known_error": "In our tests on 28 metals, its plasma frequencies missed the measured ones by 13% in the median and were mostly too high, most of all in the magnets Fe and FeSn, at 1.7 and 2.6 times the measured."}, "notes": ["BoltzTraP2 interpolated the bands from 165 irreducible k-points. The sums over the Fermi surface are at 300 K, without spin–orbit coupling. The plasma frequency is Drude's, unscreened. All electrons are taken to have one mean free path λ, which isn't calculated. Correlations that make electrons heavier are left out."], "structure": {"cell": {"a": 7.169, "c": 6.656}, "sites": [["Zr", "4f", 0.1607, 0.1607, 0], ["Zr", "4g", 0.3251, 0.6749, 0], ["Ni", "8j", 0.375, 0.375, 0.2301], ["In", "4d", 0, 0.5, 0.25]], "relaxed_in": "r²SCAN", "starting_structure": "a calculated one from the Materials Project"}, "values": {"plasma_frequency_eV": 3.04, "rms_fermi_velocity_1e5_m_per_s": 3.32, "resistivity_times_mean_free_path_1e-16_ohm_m2": 18.6, "lowest_plasma_frequency_eV": 2.32, "highest_plasma_frequency_eV": 4.12, "resistivity_times_mean_free_path_along_best_axis_1e-16_ohm_m2": 10.8, "resistivity_times_mean_free_path_along_worst_axis_1e-16_ohm_m2": 29.4}, "ground_state": {"method": "r²SCAN", "program": "dft", "energy_above_hull_meV_per_atom": 0, "magnetic_order": "none"}, "notes_on_the_results": {"notes": ["The plasma frequency is 2.32 eV in the ab plane and 4.12 along c, with a root mean square of 3.04. On their own k-mesh, these sums have 0.55 states per eV and atom at the Fermi level.", "The resistivity times λ is 29.4 × 10⁻¹⁶ Ω m² in the ab plane and 10.8 along c, with a harmonic mean of 18.6."]}, "run_times": {"this_property": ["r²SCAN single point with band energies, 5 runs (20 atoms, 128 k-points): from 13 s (bands at 36 k-points) to 70 s (bands at 320 k-points) on 16 vCPUs (Intel Xeon), summing to 3.4 min.", "BoltzTraP2, band interpolation and Boltzmann transport, 3 runs (20 atoms, 10 bands): from 4 s (36 irreducible k-points) to 4 s (165 irreducible k-points) on 4 vCPUs (AMD EPYC), summing to 12 s.", "Together these used 56 vCPU-minutes."]}}